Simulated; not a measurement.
{"series": "Ions by the loss of X from Al(NMe3)X, in the gas", "what_changes": "the ligand X", "about": "These values are gathered from the members' own records, and the series may have further members that aren't given here. A pair of members is compared in the methods that have both. The methods disagree on it if two put it in opposite orders, each by more than any stated margin, and it's otherwise too close to tell if one is within that margin. Signs are counted likewise. A percentage is null where the mean size is within the margin. Agreement between methods doesn't show that they're right.", "quantities": [{"quantity": "the threshold at 0 K of dissociative attachment, with the electron on what is lost, in eV", "methods_and_checks": ["A threshold is the least energy that an electron has to bring for the parts at rest, with no barrier or resonance calculated, and a negative one means that the step gives out energy. Single points in PySCF, in a triple-zeta basis with diffuse functions (quadruple zeta for CCSD(T)), on ωB97X-D3(BJ) structures, with a shared spin–orbit shift and, unless the value is vertical, zero-point energy. A member may never have been made. Each ion has the lowest form that any start reached. Other isomers weren't searched for, and may lie lower. Thresholds of attachment aren't checked against measurements."], "members": [{"member": "e⁻ + AlH(NMe3) → Al(NMe3) + H⁻ (X = H)", "ωB97M-V": 2.46, "PBE0-D3(BJ)": 2.34, "r²SCAN-D4": 2.31, "B2GP-PLYP-D3(BJ)": 2.53, "CCSD(T)": 2.43}, {"member": "e⁻ + AlMe(NMe3) → Al(NMe3) + CH3⁻ (X = Me)", "ωB97M-V": 3.03, "PBE0-D3(BJ)": 2.88, "r²SCAN-D4": 2.84, "B2GP-PLYP-D3(BJ)": 2.93, "CCSD(T)": 2.92}, {"member": "e⁻ + AlCl(NMe3) → Al(NMe3) + Cl⁻ (X = Cl)", "ωB97M-V": 1.74, "PBE0-D3(BJ)": 1.53, "r²SCAN-D4": 1.54, "B2GP-PLYP-D3(BJ)": 1.63, "CCSD(T)": 1.64}], "agreement": {"margin": 0.05, "all methods": {"on_each_member's_sign": {"agree": 3, "disagree": 0}, "on_each_pair's_order": {"agree": 3, "disagree": 0}}, "PBE0-D3(BJ) against ωB97M-V": {"on_each_member's_sign": {"agree": 3, "disagree": 0}, "on_each_pair's_order": {"agree": 3, "disagree": 0}, "mean_difference": -0.16, "mean_absolute_difference_as_percent_of_the_mean_size": 6.6, "mean_absolute_difference_in_changes_between_members_as_percent_of_their_mean_size": 7.0}, "r²SCAN-D4 against ωB97M-V": {"on_each_member's_sign": {"agree": 3, "disagree": 0}, "on_each_pair's_order": {"agree": 3, "disagree": 0}, "mean_difference": -0.18, "mean_absolute_difference_as_percent_of_the_mean_size": 7.5, "mean_absolute_difference_in_changes_between_members_as_percent_of_their_mean_size": 3.9}, "B2GP-PLYP-D3(BJ) against ωB97M-V": {"on_each_member's_sign": {"agree": 3, "disagree": 0}, "on_each_pair's_order": {"agree": 3, "disagree": 0}, "mean_difference": -0.0467, "mean_absolute_difference_as_percent_of_the_mean_size": 3.9, "mean_absolute_difference_in_changes_between_members_as_percent_of_their_mean_size": 14.0}, "CCSD(T) against ωB97M-V": {"on_each_member's_sign": {"agree": 3, "disagree": 0}, "on_each_pair's_order": {"agree": 3, "disagree": 0}, "mean_difference": -0.08, "mean_absolute_difference_as_percent_of_the_mean_size": 3.3, "mean_absolute_difference_in_changes_between_members_as_percent_of_their_mean_size": 6.2}}}, {"quantity": "the threshold at 0 K of dissociative ionisation, in eV", "methods_and_checks": ["A threshold is the least energy that an electron has to bring for the parts at rest, with no barrier or resonance calculated, and a negative one means that the step gives out energy. Single points in PySCF, in a triple-zeta basis with diffuse functions (quadruple zeta for CCSD(T)), on ωB97X-D3(BJ) structures, with a shared spin–orbit shift and, unless the value is vertical, zero-point energy. A member may never have been made. Each ion has the lowest form that any start reached. Other isomers weren't searched for, and may lie lower. The check that follows covers only the members that are marked as within it. On 16 measured thresholds of dissociative ionisation (of halomethanes, three hydrides and three carbonyls), ωB97M-V is off by a mean of 0.25 eV (2.1%), which passes the limit of 3% that was set beforehand, as do its trends."], "members": [{"member": "e⁻ + AlH(NMe3) → Al(NMe3)⁺ + H + 2 e⁻ (X = H)", "ωB97M-V": 7.62, "PBE0-D3(BJ)": 7.66, "r²SCAN-D4": 7.8, "B2GP-PLYP-D3(BJ)": 7.57, "CCSD(T)": 7.78}, {"member": "e⁻ + AlMe(NMe3) → Al(NMe3)⁺ + CH3 + 2 e⁻ (X = Me)", "ωB97M-V": 7.47, "PBE0-D3(BJ)": 7.55, "r²SCAN-D4": 7.51, "B2GP-PLYP-D3(BJ)": 7.42, "CCSD(T)": 7.6}, {"member": "e⁻ + AlCl(NMe3) → Al(NMe3)⁺ + Cl + 2 e⁻ (X = Cl)", "ωB97M-V": 9.72, "PBE0-D3(BJ)": 9.79, "r²SCAN-D4": 9.92, "B2GP-PLYP-D3(BJ)": 9.68, "CCSD(T)": 9.79}], "agreement": {"margin": 0.05, "all methods": {"on_each_member's_sign": {"agree": 3, "disagree": 0}, "on_each_pair's_order": {"agree": 3, "disagree": 0}}, "PBE0-D3(BJ) against ωB97M-V": {"on_each_member's_sign": {"agree": 3, "disagree": 0}, "on_each_pair's_order": {"agree": 3, "disagree": 0}, "mean_difference": 0.0633, "mean_absolute_difference_as_percent_of_the_mean_size": 0.8, "mean_absolute_difference_in_changes_between_members_as_percent_of_their_mean_size": 1.8}, "r²SCAN-D4 against ωB97M-V": {"on_each_member's_sign": {"agree": 3, "disagree": 0}, "on_each_pair's_order": {"agree": 3, "disagree": 0}, "mean_difference": 0.14, "mean_absolute_difference_as_percent_of_the_mean_size": 1.7, "mean_absolute_difference_in_changes_between_members_as_percent_of_their_mean_size": 7.1}, "B2GP-PLYP-D3(BJ) against ωB97M-V": {"on_each_member's_sign": {"agree": 3, "disagree": 0}, "on_each_pair's_order": {"agree": 3, "disagree": 0}, "mean_difference": -0.0467, "mean_absolute_difference_as_percent_of_the_mean_size": 0.6, "mean_absolute_difference_in_changes_between_members_as_percent_of_their_mean_size": 0.4}, "CCSD(T) against ωB97M-V": {"on_each_member's_sign": {"agree": 3, "disagree": 0}, "on_each_pair's_order": {"agree": 3, "disagree": 0}, "mean_difference": 0.12, "mean_absolute_difference_as_percent_of_the_mean_size": 1.5, "mean_absolute_difference_in_changes_between_members_as_percent_of_their_mean_size": 4.0}}}]}